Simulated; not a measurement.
{"formula": "Sr6PdSb2", "space_group": "P-62m", "property": "plasma frequency and Fermi velocity", "method": {"name": "r²SCAN+rVV10", "program": "The DFT code and BoltzTraP2 26.3.1", "known_error": "In our tests on 28 metals, its plasma frequencies missed the measured ones by 13% in the median and were mostly too high, most of all in the magnets Fe and FeSn, at 1.7 and 2.6 times the measured."}, "notes": ["BoltzTraP2 interpolated the bands from 960 irreducible k-points. The sums over the Fermi surface are at 300 K, without spin–orbit coupling. The plasma frequency is Drude's, unscreened. All electrons are taken to have one mean free path λ, which isn't calculated. Correlations that make electrons heavier are left out.", "These are the figures of the magnetic order that is given, and can change much with that order."], "caution": "Some of these results are doubtful; see the notes after them.", "values": {"plasma_frequency_eV": 1.25, "rms_fermi_velocity_1e5_m_per_s": 2.38, "resistivity_times_mean_free_path_1e-16_ohm_m2": 90.4, "lowest_plasma_frequency_eV": 0.44, "highest_plasma_frequency_eV": 2.08, "resistivity_times_mean_free_path_along_best_axis_1e-16_ohm_m2": 34.4, "resistivity_times_mean_free_path_along_worst_axis_1e-16_ohm_m2": 485, "spin_polarisation_of_current_percent": 13}, "structure": {"cell": {"a": 8.779, "c": 4.784}, "sites": [["Sr", "3f", 0.4127, 0, 0], ["Sr", "3g", 0.7524, 0, 0.5], ["Pd", "1a", 0, 0, 0], ["Sb", "2d", "1/3", "2/3", 0.5]], "relaxed_in": "r²SCAN+rVV10", "starting_structure": "a calculated one from the Alexandria database"}, "ground_state": {"method": "r²SCAN+rVV10", "program": "dft", "energy_above_hull_meV_per_atom": 79, "magnetic_order": "ferromagnetic", "kind_of_order_is_decided_in_this_method": false}, "notes_on_the_results": {"notes": ["The plasma frequency is 0.44 eV in the ab plane and 2.08 along c, with a root mean square of 1.25.", "The resistivity times λ is 485 × 10⁻¹⁶ Ω m² in the ab plane and 34.4 along c, with a harmonic mean of 90.4.", "The mean plasma frequency is 0.94 eV for the majority spin and 0.83 eV for the minority spin, which add in squares. In these sums the two spins have 0.06 and 0.31 states per eV and atom, with root-mean-square velocities of 4.33 and 1.73 × 10⁵ m/s. With one relaxation time, the current's spin polarisation is 13%, in favour of the majority spin.", "Its free electrons move almost only along one direction. Such a metal often opens a gap by a Peierls distortion, which needs a larger cell or less symmetry than the relaxation allows.", "The remaining notes are on the crystal's structure and ground state.", "The magnetic order is undecided, since a rougher run with opposed spins, which are slight within the atomic spheres, ended near or below parallel spins and wasn't followed up. DFT often gives a metal weak moments that the real one lacks, so this one's may not be real."]}, "run_times": {"this_property": ["r²SCAN+rVV10 single point with band energies, 9 runs (9 atoms, 396 k-points, spin-polarised): from 37 s (bands at 320 k-points) to 3.0 min (bands at 960 k-points) on 16 vCPUs, summing to 11 min.", "BoltzTraP2, band interpolation and Boltzmann transport, 5 runs (9 atoms, 8 bands): from 2 s (80 irreducible k-points) to 11 s (960 irreducible k-points) on 4 vCPUs (Intel Xeon), summing to 23 s.", "Together these used 3.0 vCPU-hours."]}}